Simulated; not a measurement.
{"formula": "Na3MoO4Cl", "space_group": "P4/nmm", "property": "an insulator's quasiparticle gap, as photoemission measures it", "method": {"name": "G₀W₀, starting from the crystal as relaxed in r²SCAN", "program": "dft", "settings": {"start": "PBE"}, "as_run": ["G₀W₀ from PBE, by the DFT code, on the structure that r²SCAN relaxed in the DFT code, with the screening's full dependence on frequency and without spin–orbit coupling or phonons."], "by_quantity": ["band gap, least direct gap: G₀W₀ from PBE"], "in_general": "One step of many-body perturbation theory corrects a starting functional's band edges for screened exchange and correlation. Excitons, phonons and spin–orbit coupling, which usually lower absorption edges, are left out. Started from r²SCAN it averaged 0.1 eV above 24 simple solids' measured gaps, and started from HSE06 0.3, scattering by 0.2. From r²SCAN, shallow filled d levels left gaps too narrow, by 1.4 eV in CuCl and 0.5 in ZnO, probably partly because our basis is incomplete. The DFT code calculates the quasiparticle levels. Our own scripts extrapolate them in plane waves and k-points, interpolate the corrections onto the crystal's denser bands, and for heavy atoms may estimate spin–orbit coupling from its effect in r²SCAN.", "caveats": ["One step of GW depends on its start. From PBE it usually leaves gaps too narrow, most with shallow filled d levels, or where it more than doubles PBE's gap."]}, "notes": ["G₀W₀ from PBE, by the DFT code, on the structure that r²SCAN relaxed in the DFT code, with the screening's full dependence on frequency and without spin–orbit coupling or phonons."], "structure": {"origin_choice": 2, "cell": {"a": 7.456, "c": 5.304}, "sites": [["Na", "2c", 0.25, 0.25, 0.3566], ["Na", "4d", 0, 0, 0], ["Mo", "2b", 0.75, 0.25, 0.5], ["O", "8i", 0.25, 0.5602, 0.299], ["Cl", "2c", 0.25, 0.25, 0.8415]], "relaxed_in": "r²SCAN", "starting_structure": "a measured one from the Crystallography Open Database"}, "values": {"band_gap_by_G₀W₀_from_PBE_in_eV": 7.36, "least_direct_gap_by_G₀W₀_from_PBE_in_eV": 7.39, "excess_of_the_least_direct_gap_over_the_band_gap_by_G₀W₀_from_PBE_in_eV": 0.02}, "notes_on_the_results": {"notes": ["Band gap by G₀W₀: 7.36 eV, indirect, from A to Γ. The least direct gap is 7.39 eV, at Γ. Other k-points, in another valley or along a flat band, lie so near an edge in energy that whether the gap is direct is too close to tell. Taken at face value, the valence band is 0.02 eV lower at Z than at A. In r²SCAN the valence-band top is at Z, where G₀W₀'s band is too near its own top to tell which is higher.", "In PBE, G₀W₀'s two edge states lie 4.45 eV apart. That is 0.06 eV more than PBE's gap, so they aren't both PBE's own band edges. With bare exact exchange in place of PBE's exchange and correlation they would lie 15.0 eV apart, so screening takes back 7.6 eV. The quasiparticles' weights Z are 0.75 at the top and 0.81 at the bottom.", "Convergence: 16 k-points, with the screening and the empty bands cut off at 100 eV, give an unconverged 7.19 eV. Extrapolating the mesh, from 8 and 16 points, changes that by 0.00 eV. Extrapolating the basis, by runs with harder PAW files and cutoffs of up to 260 eV on a coarser mesh, and by a remainder that is fitted to higher cutoffs in small cells, changes it by +0.18 eV. The numerical error is about ±0.07 eV, mostly from the basis.", "Spin–orbit coupling changes r²SCAN's gap by under 0.02 eV."], "on_the_method": {"caveats": ["The numerical error is about ±0.07 eV, mostly from the basis."], "uncertainty_of_the_calculation": {"band gap": "0.07 eV"}}}, "run_times": {"this_calculation": ["G₀W₀@PBE quasiparticle energies with their ground state, 5 runs (18 atoms): from 69 s (2 k-points, 742 bands, 100 eV screening cutoff) to 7.6 min (16 k-points, 742 bands, 100 eV screening cutoff) on 4 vCPUs (AMD EPYC), summing to 19 min.", "G₀W₀@PBE quasiparticle energies with their ground state (18 atoms, 2 k-points, 2,879 bands, 260 eV screening cutoff): 5.4 min on 16 vCPUs (AMD EPYC).", "r²SCAN single point with band energies (18 atoms, 45 k-points, bands at 2 k-points): 6 s on 4 vCPUs (AMD EPYC).", "r²SCAN+SOC single point with band energies (18 atoms, 45 k-points, with a search for the band edges over many further k-points): 14 s on 16 vCPUs (Intel Xeon).", "Together these used 2.8 vCPU-hours."]}}